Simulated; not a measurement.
{"formula": "MgPdPt2O6", "space_group": "Cmmm", "property": "Raman spectrum", "method": {"name": "harmonic modes at Γ, from force constants, Born charges and Raman tensors by perturbation theory in r²SCAN, with Placzek's formula for a powder's areas at 532 nm and 300 K, off resonance", "program": "The DFT code, with our own scripts for the modes, their symmetries and their areas", "known_error": "In our tests on 40 insulators, half of 110 measured Raman lines were met within 1.4%, and nine in ten within 7%; the line of largest area was the one that is measured strongest in 8 of 10 crystals (whose spectra we took from memory), and no efficiency was set against a measured one."}, "notes": ["Strongest means of largest area. Widths aren't calculated, and a narrow line may stand taller.", "Only a few kinds of bond are examined in naming a mode's motion, so it may also stretch others.", "The values leave out spin–orbit coupling."], "caution": "Some of these results are doubtful; see the notes after them.", "structure": {"cell": {"a": 7.079, "b": 9.92, "c": 3.17}, "sites": [["Mg", "2a", 0, 0, 0], ["Pd", "2b", 0.5, 0, 0], ["Pt", "4f", 0.25, 0.25, 0.5], ["O", "4j", 0, 0.1482, 0.5], ["O", "8p", 0.2125, 0.3723, 0]], "relaxed_in": "r²SCAN", "starting_structure": "a calculated one from the Open Quantum Materials Database"}, "values": {"lines_allowed_by_symmetry": 9, "strongest_line_cm-1": 724, "strongest_line_percent_of_area": 25, "strongest_line_efficiency_1e-9_per_cm_per_sr": 1300, "total_efficiency_1e-9_per_cm_per_sr": 5200, "lines": [{"frequency_cm-1": 303, "symmetry": "B1g", "area_percent_of_strongest": 30, "kinetic_energy_and_motion": "O 100%"}, {"frequency_cm-1": 320, "symmetry": "B3g", "area_percent_of_strongest": 7, "kinetic_energy_and_motion": "O 100%"}, {"frequency_cm-1": 379, "symmetry": "Ag", "area_percent_of_strongest": 19, "kinetic_energy_and_motion": "O 100%"}, {"frequency_cm-1": 504, "symmetry": "Ag", "area_percent_of_strongest": 52, "kinetic_energy_and_motion": "O 100%"}, {"frequency_cm-1": 556, "symmetry": "B3g", "area_percent_of_strongest": 74, "kinetic_energy_and_motion": "O 100%; stretches Pt–O"}, {"frequency_cm-1": 569, "symmetry": "B2g", "area_percent_of_strongest": 15, "kinetic_energy_and_motion": "O 100%; stretches Pt–O"}, {"frequency_cm-1": 629, "symmetry": "B1g", "area_percent_of_strongest": 19, "kinetic_energy_and_motion": "O 100%; stretches Pt–O"}, {"frequency_cm-1": 690, "symmetry": "B1g", "area_percent_of_strongest": 86, "kinetic_energy_and_motion": "O 100%; stretches Pd–O and Pt–O"}, {"frequency_cm-1": 724, "symmetry": "Ag", "area_percent_of_strongest": 100, "kinetic_energy_and_motion": "O 100%; stretches Pd–O and Pt–O"}], "optical_modes_by_where_symmetry_allows_them": {"Raman": "3Ag + 3B1g + B2g + 2B3g", "infrared": "4B1u + 6B2u + 6B3u", "neither Raman nor infrared": "2Au"}, "mean_electronic_permittivity": 8.58}, "ground_state": {"method": "r²SCAN", "program": "dft", "energy_above_hull_meV_per_atom": 0, "magnetic_order": "none"}, "notes_on_the_results": {"notes": ["The line at 690 cm⁻¹ is 86% as strong as the strongest, so a small error could make them change places.", "In the vibration at 724 cm⁻¹, with the largest move of an atom taken as 0.1 Å, the first-order changes of length include +0.09 Å for Pd–O (1.97 Å long) and −0.06 to 0.00 Å for Pt–O (2.01 to 2.04 Å long, and changing most at 2.01).", "For the three strongest lines, the sites with at least 15% of the kinetic energy are: O2 (100%) in the Ag line at 724 cm⁻¹; O2 (92%) in the B1g line at 690 cm⁻¹; O2 (99%) in the B3g line at 556 cm⁻¹. An element's sites are numbered in the structure's order.", "With a least direct gap of only 1.00 eV in r²SCAN, the Raman strengths are rough, and in our test a gap of 1.2 eV gave ZnO the wrong strongest line. They grow fast as a gap narrows, so any error in the gap shows in them, and a laser of 2.33 eV that is near the real gap, or above it, gives other strengths, by resonance.", "A separate calculation of its harmonic spectrum, by frozen waves, found no imaginary mode at its own wavevectors.", "The remaining notes are on the crystal's structure and ground state.", "In our tests on compounds of Rh, Ir, Pd, Pt or Au with oxygen or a halogen, so narrow a gap in r²SCAN was typically 45 to 65% narrower than HSE06's, which may itself be too wide."]}, "run_times": {"this_property": ["r²SCAN DFPT Γ-point phonons, permittivity and Born charges with their ground state (10 atoms, 240 k-points, further k-points of its own for the field's response): 43 s on 16 vCPUs (AMD EPYC).", "r²SCAN DFPT Raman tensors and χ⁽²⁾ with their ground state (10 atoms, 112 k-points, 432-point k-mesh for the density and further k-points of its own for the field's response): 1.9 min on 16 vCPUs (Intel Xeon).", "Together these used 42 vCPU-minutes."]}}